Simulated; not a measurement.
{"formula": "Nb4AuGaC2", "space_group": "P-6m2", "property": "plasma frequency and Fermi velocity", "method": {"name": "r²SCAN", "program": "The DFT code and BoltzTraP2 26.3.1", "known_error": "In our tests on 28 metals, its plasma frequencies missed the measured ones by 13% in the median and were mostly too high, most of all in the magnets Fe and FeSn, at 1.7 and 2.6 times the measured."}, "notes": ["BoltzTraP2 interpolated the bands from 144 irreducible k-points. The sums over the Fermi surface are at 300 K, without spin–orbit coupling. The plasma frequency is Drude's, unscreened. All electrons are taken to have one mean free path λ, which isn't calculated. Correlations that make electrons heavier are left out."], "structure": {"cell": {"a": 3.16, "c": 13.617}, "sites": [["Nb", "2g", 0, 0, 0.341], ["Nb", "2h", "1/3", "2/3", 0.1651], ["Au", "1a", 0, 0, 0], ["Ga", "1d", "1/3", "2/3", 0.5], ["C", "2i", "2/3", "1/3", 0.2515]], "relaxed_in": "r²SCAN", "starting_structure": "a calculated one from the Open Quantum Materials Database"}, "values": {"plasma_frequency_eV": 3.78, "rms_fermi_velocity_1e5_m_per_s": 4.81, "resistivity_times_mean_free_path_1e-16_ohm_m2": 17.4, "lowest_plasma_frequency_eV": 1.72, "highest_plasma_frequency_eV": 4.47, "resistivity_times_mean_free_path_along_best_axis_1e-16_ohm_m2": 12.5, "resistivity_times_mean_free_path_along_worst_axis_1e-16_ohm_m2": 81.5}, "ground_state": {"method": "r²SCAN", "program": "dft", "energy_above_hull_meV_per_atom": 0, "magnetic_order": "none"}, "notes_on_the_results": {"notes": ["The plasma frequency is 4.47 eV in the ab plane and 1.72 along c, with a root mean square of 3.78. On their own k-mesh, these sums have 0.35 states per eV and atom at the Fermi level.", "The resistivity times λ is 12.5 × 10⁻¹⁶ Ω m² in the ab plane and 81.5 along c, with a harmonic mean of 17.4."]}, "run_times": {"this_property": ["r²SCAN single point with band energies, 2 runs (8 atoms, 441 k-points): 19 s (bands at 81 k-points) and 27 s (bands at 144 k-points) on 4 vCPUs (AMD EPYC).", "r²SCAN single point with band energies (8 atoms, 441 k-points, bands at 320 k-points): 16 s on 16 vCPUs (AMD EPYC).", "BoltzTraP2, band interpolation and Boltzmann transport, 2 runs (8 atoms, 6 bands): 6 s (81 irreducible k-points) and 6 s (144 irreducible k-points) on 4 vCPUs (AMD EPYC).", "Together these used 8.1 vCPU-minutes."]}}